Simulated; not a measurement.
{"formula": "Sc3PTe", "space_group": "P2_1/m", "property": "orbital make-up of the electronic states", "method": {"name": "r²SCAN, with Löwdin's projections of the states", "program": "our DFT code", "known_error": "In our tests on 61 crystals, our DFT code and VASP agreed within 0.05 eV on a centre and 1 point on a share nine times in ten, but another choice of orbitals often changes a share by 10 to 60% of itself, and typically moves a centre by 0.1 eV, or by 0.3 for an early metal's d and 0.7 for a metal's p."}, "notes": ["Our DFT code projects the states on free atoms' orbitals, made orthogonal by Löwdin's method, and our own script averages over energy, so counts and shares are approximate.", "A shell's centre is the mean energy of the middle 80% of its filled states, over all its element's atoms, and its marks are the means around their 10% and 90% points. Its count includes its share of the bonds, so a formally empty shell has one too.", "Energies are from the Fermi level, and states are counted down to −17 eV. A shell may have gaps between its marks, so its centre is a mean and needn't be a level. Weight in a distant band can pull a mark far out, and the centre too.", "Densities of states are of both spins, and are converged to about 5%, except beside narrow peaks and in dips. Those at the Fermi level are averaged over about 0.1 eV, so beside a steep edge they take in its tail.", "The rest of the states lies in shells that aren't named, such as most elements' outer s, or in no orbital, as between the atoms. Most metals' empty p shells aren't projected on, so their neighbours' counts and shares take in part of that weight.", "The d shell of Sc is wide enough to take in part of the neighbours' states, so its weight in the filled states and at the Fermi level can be too high.", "These states are calculated without spin–orbit coupling, which would split Te 5p."], "caution": "The crystal's structure or ground state is in some doubt; see the notes after the results.", "structure": {"cell": {"a": 6.351, "b": 3.942, "c": 8.748, "beta": 95.28}, "sites": [["Sc", "2e", 0.0164, 0.25, 0.1593], ["Sc", "2e", 0.5197, 0.25, 0.1627], ["Sc", "2e", 0.6925, 0.25, 0.5894], ["P", "2e", 0.7392, 0.25, 0.9128], ["Te", "2e", 0.2098, 0.25, 0.6527]], "relaxed_in": "r²SCAN", "starting_structure": "a calculated one from the Alexandria database"}, "values": {"filled_shells": {"Sc 3d": {"electrons_per_atom": 2.0, "centre_eV": -2.04, "lower_mark_eV": -6.4, "upper_mark_eV": -0.3}, "P 3p": {"electrons_per_atom": 4.1, "centre_eV": -3.68, "lower_mark_eV": -5.1, "upper_mark_eV": -2.9}, "Te 5s": {"electrons_per_atom": 1.7, "centre_eV": -12.69, "lower_mark_eV": -13.1, "upper_mark_eV": -11.5}, "Te 5p": {"electrons_per_atom": 4.6, "centre_eV": -4.39, "lower_mark_eV": -5.7, "upper_mark_eV": -2.9}}, "states_at_the_fermi_level_per_eV_per_atom": 0.53, "mean_states_per_eV_per_atom_in_ranges_from_the_fermi_level": {"−1.5 to 0 eV": 0.53, "−0.3 to 0 eV": 0.49, "0 to 0.3 eV": 0.63, "0 to 1.5 eV": 0.88}, "shares_at_the_fermi_level_percent": {"Sc 3d": 87, "Te 5p": 2, "P 3p": 2, "the rest": 9}, "states_at_the_fermi_level_per_eV_per_atom_of_its_element": {"Sc 3d": 0.77, "P 3p": 0.043, "Te 5s": 0.005, "Te 5p": 0.048}}, "ground_state": {"method": "r²SCAN", "program": "our DFT code", "energy_above_hull_meV_per_atom": 55, "magnetic_order": "antiferromagnetic", "kind_of_order_is_decided_in_this_method": false}, "notes_on_the_results": {"notes": ["Within 1.5 eV of the Fermi level the density of states, per eV and atom and averaged over about 0.1 eV, is highest (1.36) at the upper end of that range. Unaveraged, it is under 0.002, as in a gap or a very light band, from about −2.38 to −1.48 eV.", "The remaining notes are on the crystal's structure and ground state.", "The magnetic order is undecided, since the lowest states are too close to rank with confidence. DFT often gives a metal weak moments that the real one lacks, so this one's may not be real."]}, "run_times": {"this_property": ["Our DFT code, r²SCAN single point with density of states (20 atoms, 108 k-points, 816-point k-mesh for the density of states, spin-polarised): 2.4 min on 16 vCPUs (AMD EPYC)."]}}